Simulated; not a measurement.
{"formula": "CeRu4Sb12", "space_group": "Im-3", "property": "a calculation that gave no result", "of": "relaxed structure and ground state", "method": {"name": "r²SCAN", "program": "VASP 6.6.1", "in_general": "The crystal is relaxed with density functional theory in VASP, a plane-wave PAW code, using r²SCAN, a meta-GGA functional, with spin. DFT starts from a learned potential's guess (PET-MAD or PET-OMat) where that lies near the starting structure, and from the starting structure too where the guess goes far. A few collinear magnetic orders are tried wherever a moment survives, and the relaxation keeps the starting symmetry unless such an order lowers it. All this is at 0 K, for perfectly ordered crystals, without zero-point energy, spin–orbit coupling, a Hubbard U or long-range dispersion forces. VASP gives the energies, forces and stresses, and our own optimiser moves the atoms and the cell, with the stress corrected for the finite cutoff."}, "notes": ["Its times may leave out other runs that it had begun."], "structure": {"relaxed_in": null, "starting_structure": "a calculated one from the Materials Project", "before_relaxation": {"space_group": "Im-3", "cell": {"a": 9.377}, "sites": [["Ce", "2a", 0, 0, 0], ["Ru", "8c", 0.25, 0.25, 0.25], ["Sb", "24g", 0, 0.158, 0.3383]]}}, "notes_on_the_results": {"notes": ["The electrons did not reach self-consistency."]}, "run_times": {"this_calculation": ["VASP, r²SCAN single point (17 atoms, 3×3×3 k-mesh, spin-polarised, light settings): 68 min on 4 vCPUs (AMD EPYC).", "The learned potential PET-OMat, finite-difference Hessian to precondition DFT's relaxation (17 atoms): 8 s on 4 vCPUs (Intel Xeon).", "VASP, r²SCAN relaxation, with its SCF unconverged, 2 runs (17 atoms, 4×4×4 k-mesh, spin-polarised): 2.0 to 2.2 h each on 16 vCPUs (Intel Xeon).", "VASP, check of an input that wasn't run, unfinished: 1 s on 16 vCPUs (Intel Xeon).", "Together these used 72 vCPU-hours."]}}